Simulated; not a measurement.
{"formula": "Y4Sb2AsSe", "space_group": "P2/m", "property": "Bader charges", "method": {"name": "r²SCAN+rVV10, with Bader's analysis of the density", "program": "our DFT code", "known_error": "In our tests on over 100 crystals, our DFT code's and VASP's mean charges of an element differed by 0.01 e in the median, and by about 0.3 e at most, in perchlorates, where our DFT code's match a calculation with all the electrons."}, "notes": ["A Bader charge is not an oxidation state: in a salt it's usually smaller, and in an alloy it also counts how the atoms share the space.", "Our own script averages the atoms' charges, and gives any maximum of the density on a bond between two like atoms of a non-metal or metalloid to those atoms.", "Electrons between the atoms, as in an electride, count as an atom's unless the density has a maximum there.", "The values leave out spin–orbit coupling."], "values": {"mean_charges_e": {"Y": 1.75, "Sb": -1.78, "As": -1.92, "Se": -1.54}, "mean_basin_volumes_Å3": {"Y": 16.3, "Sb": 40.2, "As": 34.9, "Se": 33.3}}, "structure": {"cell": {"a": 7.319, "b": 4.223, "c": 7.333, "beta": 109.36}, "sites": [["Y", "2m", 0.2405, 0, 0.7358], ["Y", "2n", 0.2484, 0.5, 0.2608], ["Sb", "1a", 0, 0, 0], ["Sb", "1e", 0.5, 0.5, 0], ["As", "1f", 0, 0.5, 0.5], ["Se", "1g", 0.5, 0, 0.5]], "relaxed_in": "r²SCAN+rVV10", "starting_structure": "a calculated one from the Alexandria database"}, "ground_state": {"method": "r²SCAN+rVV10", "program": "our DFT code", "energy_above_hull_meV_per_atom": 23, "magnetic_order": "none"}, "run_times": {"this_property": ["Our DFT code, r²SCAN+rVV10 single point with Bader charges (8 atoms, 420 k-points): 13 s on 16 vCPUs (AMD EPYC)."]}}